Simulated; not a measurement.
{"formula": "Cs2PaS3", "space_group": "Cmcm", "property": "band gap", "method": {"name": "HSE06, without phonons or spin–orbit coupling", "program": "dft", "known_error": "We have no test on such magnets, and in our tests on four magnetic dioxides of actinides HSE06 missed the measured gap by 0.3 eV on average."}, "notes": ["The least direct gap is taken within one spin.", "Spin–orbit coupling, which is left out, splits a partly filled f shell, and may change this gap markedly.", "Coordinates of k are in the reciprocal axes of the conventional cell.", "The remaining notes are on the crystal's structure and ground state.", "Few compounds of Pa have been made, so a missing competing phase is likelier than usual.", "A partly filled 5f shell has several states in r²SCAN, and a calculation can end in one that is up to 0.1 eV per atom above the lowest, with another gap and another ranking of the magnetic orders.", "r²SCAN puts the filled 5f levels of protactinium too high and the empty ones too low, so the real gap may be much wider than r²SCAN's.", "r²SCAN+rVV10 can choose the wrong magnetic order, or give one to a crystal that really has none."], "caution": "The crystal's structure or ground state is in some doubt; see the notes after the results.", "values": {"band_gap_eV": 1.87, "gap_type": "indirect, but nearly direct", "valence_top_at": "zone-boundary point k = (0.5, 0.5, 0)", "conduction_bottom_at": "zone-boundary point k = (1, 0, 0)", "least_direct_gap_eV": 1.89, "least_direct_gap_at": "zone-boundary point k = (1, 0, 0)", "band_gap_with_spin_orbit_eV": null, "sizes_of_the_largest_moments_within_atomic_spheres_μB": {"Pa": 0.76}}, "structure": {"cell": {"a": 12.945, "b": 9.285, "c": 7.388}, "sites": [["Cs", "8g", 0.1572, 0.16, 0.25], ["Pa", "4c", 0, 0.5866, 0.25], ["S", "4c", 0, 0.8581, 0.25], ["S", "8e", 0.3617, 0, 0]], "relaxed_in": "r²SCAN+rVV10", "starting_structure": "a calculated one from the Alexandria database"}, "ground_state": {"method": "r²SCAN+rVV10", "program": "dft", "energy_above_hull_meV_per_atom": 62, "band_gap_eV": 0.5, "band_gap_with_spin_orbit_eV": 0.35, "magnetic_order": "ferromagnetic", "kind_of_order_is_decided_in_this_method": false}, "notes_on_the_results": {"notes": ["Both edges belong to the majority spin.", "HSE06 with spin–orbit coupling isn't set up here for magnets. The change that the coupling makes in r²SCAN+rVV10 would leave a gap of 1.72 eV, but what it does to this partly filled shell there needn't hold in HSE06.", "The remaining notes are on the crystal's structure and ground state.", "The crystal lies 62 meV per atom above another structure of this formula, one built by analogy with a form of K₂PaS₃, in space group C2/m.", "The ground state's moments on protactinium are the spins alone, without the orbital moments that spin–orbit coupling brings. The real moments on protactinium, and their order, may be quite different, or they may vanish.", "The magnetic order is undecided, since the lowest states are too close to rank with confidence."]}, "run_times": {"this_property": ["HSE06 single point with band energies (12 atoms, 3×3×3 k-mesh, bands at 6 k-points, spin-polarised): 7.1 min on 16 vCPUs (Intel Xeon).", "HSE06 single point with band energies (12 atoms, 3×3×3 k-mesh, bands at 6 k-points, spin-polarised): 5.0 min on 32 vCPUs (Intel Xeon).", "PBEsol+U single point, 2 runs (12 atoms, 8 k-points, spin-polarised): 35 to 41 s each on 4 vCPUs (Intel Xeon).", "PBEsol+U search for the lowest filling of the orbitals (12 atoms, 8 k-points, spin-polarised, light settings): 30 s on 4 vCPUs (Intel Xeon).", "Together these used 4.7 vCPU-hours."]}}